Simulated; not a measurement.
{"formula": "Hf2RuZn", "space_group": "P4/mmm", "property": "Bader charges", "method": {"name": "r²SCAN, with Bader's analysis of the density", "program": "our DFT code", "known_error": "In our tests on over 100 crystals, our DFT code's and VASP's mean charges of an element differed by 0.01 e in the median, and by about 0.3 e at most, in perchlorates, where our DFT code's match a calculation with all the electrons."}, "notes": ["A Bader charge is not an oxidation state: in a salt it's usually smaller, and in an alloy it also counts how the atoms share the space.", "Our own script averages the atoms' charges, and gives any maximum of the density on a bond between two like atoms of a non-metal or metalloid to those atoms.", "Electrons between the atoms, as in an electride, count as an atom's unless the density has a maximum there.", "The values leave out spin–orbit coupling."], "values": {"mean_charges_e": {"Hf": 1.43, "Ru": -1.93, "Zn": -0.94}, "mean_basin_volumes_Å3": {"Hf": 14.3, "Ru": 23.3, "Zn": 17.5}}, "structure": {"cell": {"a": 4.642, "c": 3.22}, "sites": [["Hf", "2e", 0, 0.5, 0.5], ["Ru", "1a", 0, 0, 0], ["Zn", "1c", 0.5, 0.5, 0]], "relaxed_in": "r²SCAN", "starting_structure": "a calculated one from the Alexandria database"}, "ground_state": {"method": "r²SCAN", "program": "our DFT code", "energy_above_hull_meV_per_atom": 64, "magnetic_order": "none"}, "run_times": {"this_property": ["Our DFT code, r²SCAN single point with Bader charges (4 atoms, 2,940 k-points): 30 s on 4 vCPUs (Intel Xeon)."]}}